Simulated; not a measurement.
{"formula": "SrRh2F11", "space_group": "I4/mcm", "property": "phonon spectrum", "method": {"name": "harmonic phonons by finite displacements in r²SCAN", "program": "Our DFT code for the forces and phonopy 4.13 for the interpolation, with our own scripts for the force constants and sums", "known_error": "In our tests of r²SCAN, 11 of 136 crystals with a measured structure had an imaginary mode, and in 7 crystals whose lowest mode was at 20i to 73i cm⁻¹, VASP's lay within 9 cm⁻¹ of it."}, "notes": ["Its magnetic state has less symmetry than its space group, as has any distortion that comes with it, which can split modes, and where it makes two kinds of one named point, the softer is listed.", "The zone's boundary is listed only where a wave doubles the cell.", "A negative frequency is an imaginary one.", "Wavevectors q are in the reciprocal axes of the conventional cell.", "The remaining notes are on the crystal's structure and ground state.", "r²SCAN can choose the wrong magnetic order, or give one to a crystal that really has none."], "caution": "Some of these results are doubtful; see the notes after them.", "values": {"has_imaginary_modes": null, "highest_frequency_cm-1": 715, "optical_frequencies_at_gamma_cm-1": [26, 35, 54, 55, 60, 69, 71, 80, 81, 90, 91, 91, 97, 107, 108, 113, 116, 129, 129, 136, 146, 148, 150, 157, 159, 163, 165, 198, 203, 210, 215, 216, 224, 229, 229, 232, 232, 233, 239, 242, 242, 247, 248, 251, 252, 254, 256, 271, 272, 275, 280, 285, 286, 294, 301, 307, 310, 320, 330, 332, 490, 502, 506, 520, 530, 555, 565, 566, 593, 595, 605, 607, 611, 612, 615, 616, 619, 684, 686, 692, 713], "frequencies_at_zone_boundary_cm-1": {"q = (0, 0, 1)": [-14, 28, 33, 36, 48, 48, 60, 73, 74, 79, 86, 87, 87, 88, 107, 107, 114, 114, 115, 116, 118, 122, 126, 141, 146, 148, 156, 157, 159, 172, 199, 202, 205, 212, 217, 219, 221, 230, 231, 232, 235, 240, 240, 241, 243, 249, 249, 250, 254, 255, 266, 273, 276, 281, 285, 290, 294, 302, 307, 311, 320, 328, 334, 489, 493, 502, 506, 531, 531, 568, 568, 577, 580, 585, 598, 599, 610, 612, 672, 684, 684, 685, 691, 713], "q = (1/2, 1/2, 0)": [11, 38, 55, 60, 61, 61, 62, 62, 67, 69, 80, 80, 80, 84, 87, 95, 106, 111, 114, 115, 116, 132, 136, 138, 145, 150, 157, 158, 158, 167, 195, 205, 208, 215, 224, 225, 226, 229, 230, 234, 236, 236, 237, 241, 243, 246, 246, 249, 254, 260, 275, 277, 278, 278, 282, 284, 296, 297, 301, 316, 320, 328, 342, 489, 494, 502, 505, 533, 533, 568, 568, 578, 589, 591, 599, 599, 616, 627, 648, 649, 684, 684, 694, 715], "q = (1/2, 0, 1/2)": [34, 40, 47, 49, 54, 55, 59, 65, 74, 76, 78, 81, 87, 87, 95, 98, 104, 105, 113, 116, 126, 127, 130, 134, 150, 153, 154, 158, 160, 164, 198, 203, 208, 212, 219, 224, 226, 227, 232, 233, 236, 240, 242, 243, 244, 245, 246, 251, 255, 259, 269, 273, 274, 280, 282, 290, 294, 300, 305, 309, 321, 331, 344, 490, 494, 502, 506, 531, 536, 566, 571, 578, 588, 590, 600, 610, 614, 618, 648, 651, 684, 688, 692, 714]}, "dispersion_cm-1": {"(ζ, 0, 0)": {"ζ = 0": [0, 0, 0, 26, 35, 54, 55, 60, 69, 71, 80, 81, 90, 91, 91, 97, 107, 108, 113, 116, 129, 129, 136, 146, 148, 150, 157, 159, 163, 165, 198, 203, 210, 215, 216, 224, 229, 229, 232, 233, 233, 239, 242, 242, 247, 248, 251, 252, 254, 256, 271, 272, 275, 280, 285, 286, 295, 301, 307, 310, 320, 330, 332, 490, 502, 506, 520, 530, 555, 565, 566, 593, 595, 605, 607, 611, 612, 615, 616, 619, 684, 686, 692, 713], "ζ = 1/2*": [30, 35, 39, 43, 59, 63, 64, 69, 70, 73, 78, 81, 85, 91, 93, 94, 102, 108, 117, 118, 122, 125, 129, 139, 148, 155, 155, 157, 159, 165, 198, 204, 208, 212, 219, 223, 226, 228, 232, 233, 236, 239, 241, 243, 243, 246, 246, 251, 255, 259, 268, 272, 274, 280, 283, 290, 294, 300, 305, 309, 322, 331, 343, 488, 499, 502, 506, 531, 535, 565, 567, 582, 590, 592, 602, 604, 613, 613, 649, 657, 682, 688, 692, 714], "ζ = 1": [-14, 28, 33, 36, 48, 48, 60, 73, 74, 79, 86, 87, 87, 88, 107, 107, 114, 114, 115, 116, 118, 122, 126, 141, 146, 148, 156, 157, 159, 172, 199, 202, 205, 212, 217, 219, 221, 230, 231, 232, 235, 240, 240, 241, 243, 249, 249, 250, 254, 255, 266, 273, 276, 281, 285, 290, 294, 302, 307, 311, 320, 328, 334, 489, 493, 502, 506, 531, 531, 568, 568, 577, 580, 585, 598, 599, 610, 612, 672, 684, 684, 685, 691, 713]}, "(ζ, ζ, 0)": {"ζ = 0": [0, 0, 0, 26, 35, 54, 55, 60, 69, 71, 80, 81, 90, 91, 91, 97, 107, 108, 113, 116, 129, 129, 136, 146, 148, 150, 157, 159, 163, 165, 198, 203, 210, 215, 216, 224, 229, 229, 232, 233, 233, 239, 242, 242, 247, 248, 251, 252, 254, 256, 271, 272, 275, 280, 285, 286, 295, 301, 307, 310, 320, 330, 332, 490, 502, 506, 520, 530, 555, 565, 566, 593, 595, 605, 607, 611, 612, 615, 616, 619, 684, 686, 692, 713], "ζ = 1/4*": [22, 28, 30, 46, 50, 58, 60, 69, 69, 73, 75, 76, 83, 89, 92, 93, 109, 111, 115, 116, 122, 124, 131, 142, 152, 153, 155, 159, 161, 162, 198, 203, 211, 214, 217, 222, 229, 230, 231, 233, 233, 241, 242, 243, 243, 245, 247, 249, 256, 260, 270, 272, 277, 281, 283, 289, 294, 300, 301, 312, 321, 332, 341, 490, 502, 506, 512, 530, 534, 564, 566, 586, 593, 595, 611, 611, 617, 625, 628, 629, 682, 689, 692, 713], "ζ = 1/2": [20, 38, 53, 57, 58, 59, 61, 63, 65, 74, 75, 79, 81, 87, 92, 97, 106, 110, 110, 113, 117, 133, 134, 140, 143, 149, 156, 160, 160, 164, 199, 205, 209, 211, 220, 226, 229, 230, 231, 235, 236, 237, 237, 242, 243, 243, 244, 248, 252, 264, 270, 279, 279, 281, 282, 282, 296, 298, 299, 318, 321, 327, 349, 491, 496, 502, 505, 529, 530, 562, 566, 581, 590, 592, 609, 611, 618, 630, 638, 640, 683, 691, 692, 712]}, "(0, 0, ζ)": {"ζ = 0": [0, 0, 0, 26, 35, 54, 55, 60, 69, 71, 80, 81, 90, 91, 91, 97, 107, 108, 113, 116, 129, 129, 136, 146, 148, 150, 157, 159, 163, 165, 198, 203, 210, 215, 216, 224, 229, 229, 232, 233, 233, 239, 242, 242, 247, 248, 251, 252, 254, 256, 271, 272, 275, 280, 285, 286, 295, 301, 307, 310, 320, 330, 332, 490, 502, 506, 520, 530, 555, 565, 566, 593, 595, 605, 607, 611, 612, 615, 616, 619, 684, 686, 692, 713], "ζ = 1/2*": [21, 34, 38, 38, 46, 46, 57, 59, 77, 78, 80, 82, 82, 84, 92, 94, 111, 114, 125, 125, 127, 129, 130, 135, 140, 146, 158, 159, 162, 166, 199, 204, 207, 213, 217, 223, 225, 230, 231, 232, 235, 239, 241, 242, 246, 247, 250, 251, 253, 256, 269, 274, 275, 280, 285, 288, 295, 302, 307, 310, 320, 329, 337, 490, 501, 504, 506, 530, 533, 566, 570, 578, 588, 591, 595, 603, 619, 620, 649, 655, 685, 687, 692, 713], "ζ = 1": [-14, 28, 33, 36, 48, 48, 60, 73, 74, 79, 86, 87, 87, 88, 107, 107, 114, 114, 115, 116, 118, 122, 126, 141, 146, 148, 156, 157, 159, 172, 199, 202, 205, 212, 217, 219, 221, 230, 231, 232, 235, 240, 240, 241, 243, 249, 249, 250, 254, 255, 266, 273, 276, 281, 285, 290, 294, 302, 307, 311, 320, 328, 334, 489, 493, 502, 506, 531, 531, 568, 568, 577, 580, 585, 598, 599, 610, 612, 672, 684, 684, 685, 691, 713]}}, "density_of_states": {"bin_width_cm-1": 40, "percent_of_modes": [3, 11, 10, 10, 3, 13, 13, 8, 3, 0, 0, 0, 5, 2, 7, 4, 2, 5], "percent_imaginary": "<0.1"}, "mean_frequency_cm-1": null, "zero_point_energy_meV_per_atom": null, "vibrational_entropy_J_per_K_mol_atoms": null, "isochoric_heat_capacity_J_per_K_mol_atoms": null}, "structure": {"cell": {"a": 8.948, "c": 10.621}, "sites": [["Sr", "4a", 0, 0, 0.25], ["Rh", "8h", 0.1573, 0.6573, 0], ["F", "4d", 0, 0.5, 0], ["F", "8h", 0.3017, 0.8017, 0], ["F", "32m", 0.0551, 0.2339, 0.3746]], "relaxed_in": "r²SCAN", "starting_structure": "a calculated one from the Alexandria database"}, "ground_state": {"method": "r²SCAN", "program": "our DFT code", "energy_above_hull_meV_per_atom": 20, "magnetic_order": "ferromagnetic", "kind_of_order_is_decided_in_this_method": false}, "notes_on_the_results": {"notes": ["The force constants are from frozen waves at 5 distinct wavevectors, on a superlattice that is at least 16 Å across. The softest waves were calculated again with more k-points. One more wave was calculated, where the interpolation was imaginary.", "With so small a gap the electrons are smeared by 0.15 eV, as a metal's are, which can put some of them across it.", "The band gap in r²SCAN is too small for Born charges, so the LO–TO splitting is left out near Γ, and the top of each band of modes may be too low. So may the highest frequency, and any gap between the bands may be too wide or not be real.", "It isn't settled whether any mode is imaginary. The lowest calculated mode is 14i cm⁻¹ at the zone-boundary point q = (0, 0, 1). That mode's stiffness is within the calculation's noise of zero. It has 88% of its kinetic energy on F and 12% on Rh. F moves furthest.", "The sums over the modes don't count as values, since they need every mode to be real, which is in doubt. With every imaginary mode taken as a real one of the same size, the sums over the zone give a mean frequency of 285 cm⁻¹, a zero-point energy of 53.0 meV per atom, and at 298 K an entropy of 26.4 and a heat capacity of 20.6 J/(K·mol of atoms). The lowest gap in the spectrum runs from 172 to 195 cm⁻¹.", "The forces are those of its calculated ferromagnetic order at 0 K.", "The dispersion's lines are in the reciprocal axes of the conventional cell, and run from Γ up to the wave that doubles the primitive cell. A point with * is interpolated, which is least sure for the lowest branches, and can make a real mode imaginary. The moments make some equivalent directions unlike. Each line is only one of those, and its indices don't say which. Here the interpolation may well make the lowest modes too soft. Without the LO–TO splitting, its longitudinal modes may be too low at ζ = 0, and any interpolated point is less sure.", "The remaining notes are on the crystal's structure and ground state.", "The magnetic order is undecided, since no other order was obtained on this structure.", "A distortion to a lower symmetry shifts atoms by up to 0.06 Å, which is averaged out in the structure that is given.", "Without a U, the gap in r²SCAN of a compound with moments on an open d shell can be several times too narrow.", "The ground state leaves out spin–orbit coupling, which is strong on Rh, and can change or remove the moments, and with them the order and any gap."]}, "run_times": {"this_property": ["Our DFT code, r²SCAN single point, 207 runs (spin-polarised): from 80 s (28 atoms, 128 k-points) to 9.8 min (56 atoms, 64 k-points) on 16 vCPUs, summing to 16 h.", "Our DFT code, r²SCAN single point, 95 runs (spin-polarised): from 6.0 min (140 atoms, 25 k-points) to 16 min (56 atoms, 256 k-points) on 32 vCPUs, summing to 17 h.", "phonopy, phonon spectrum and thermal properties from given force constants (28 atoms): 3 s on 4 vCPUs (AMD EPYC).", "phonopy, phonon density of states from given force constants (28 atoms): 3 s on 4 vCPUs (AMD EPYC).", "phonopy, phonon dispersion from given force constants (28 atoms): 3 s on 4 vCPUs (AMD EPYC).", "Together these used 806 vCPU-hours."]}}